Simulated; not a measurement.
{"formula": "Rb3CuF7", "space_group": "P4/mbm", "property": "a calculation that gave no result", "of": {"calculation": "the spins' linear response", "settings": {"transition": "Curie", "functional": "r2SCAN"}}, "method": {"name": "the spins' linear response, for the crystal as relaxed in r²SCAN", "program": "dft"}, "notes": ["The remaining notes are on the crystal's structure and ground state.", "Without a U, r²SCAN can turn an insulating oxide or halide with moments into a metal.", "r²SCAN can give a metal moments that are too large, or that the real one lacks, and can choose the wrong order."], "caution": "The crystal's structure or ground state is in some doubt; see the notes after the results.", "structure": {"cell": {"a": 7.869, "c": 5.973}, "sites": [["Rb", "2a", 0, 0, 0], ["Rb", "4h", 0.1835, 0.6835, 0.5], ["Cu", "2d", 0, 0.5, 0], ["F", "2b", 0, 0, 0.5], ["F", "4g", 0.1589, 0.6589, 0], ["F", "8k", 0.3829, 0.8829, 0.2223]], "relaxed_in": "r²SCAN", "starting_structure": "a calculated one from the Alexandria database"}, "ground_state": {"method": "r²SCAN", "program": "dft", "energy_above_hull_meV_per_atom": 7, "magnetic_order": "ferrimagnetic", "kind_of_order_is_decided_in_this_method": false}, "notes_on_the_results": {"notes": ["The calculation in r²SCAN gave no ordering temperature. The response couldn't be completed, as happens where a moment dies on the finer mesh or the state is unstable, so there are no values.", "The remaining notes are on the crystal's structure and ground state.", "The magnetic order is undecided, since the lowest states are too close to rank with confidence.", "The ground state's Fermi level lies less than 0.1 eV below a gap of about 0.8 eV, with 2 holes between them for every 22 atoms."]}, "run_times": {"this_calculation": ["r²SCAN single point (22 atoms, 48 k-points, spin-polarised, light settings): 39 s on 4 vCPUs (Intel Xeon).", "r²SCAN single point with exchange couplings, stopped by an error (22 atoms, 250 k-points, spin-polarised): 12 min on 16 vCPUs (Intel Xeon).", "Together these used 3.4 vCPU-hours."]}}